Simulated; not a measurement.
{"formula": "MgZn11Al", "space_group": "C2/m", "property": "plasma frequency and Fermi velocity", "method": {"name": "r²SCAN", "program": "The DFT code and BoltzTraP2 26.3.1", "known_error": "In our tests on 28 metals, its plasma frequencies missed the measured ones by 13% in the median and were mostly too high, most of all in the magnets Fe and FeSn, at 1.7 and 2.6 times the measured."}, "notes": ["BoltzTraP2 interpolated the bands from 2390 irreducible k-points. The sums over the Fermi surface are at 300 K, without spin–orbit coupling. The plasma frequency is Drude's, unscreened. All electrons are taken to have one mean free path λ, which isn't calculated. Correlations that make electrons heavier are left out."], "structure": {"cell": {"a": 5.197, "b": 12.272, "c": 6.727, "beta": 112.95}, "sites": [["Mg", "2a", 0, 0, 0], ["Zn", "2c", 0, 0, 0.5], ["Zn", "4e", 0.25, 0.25, 0], ["Zn", "8j", 0.111, 0.39, 0.2171], ["Zn", "8j", 0.1751, 0.1765, 0.3502], ["Al", "2d", 0, 0.5, 0.5]], "relaxed_in": "r²SCAN", "starting_structure": "a calculated one from the Alexandria database"}, "values": {"plasma_frequency_eV": 6.41, "rms_fermi_velocity_1e5_m_per_s": 9.71, "resistivity_times_mean_free_path_1e-16_ohm_m2": 12.3, "lowest_plasma_frequency_eV": 6.02, "highest_plasma_frequency_eV": 7.12, "resistivity_times_mean_free_path_along_best_axis_1e-16_ohm_m2": 10.9, "resistivity_times_mean_free_path_along_worst_axis_1e-16_ohm_m2": 13.3}, "ground_state": {"method": "r²SCAN", "program": "dft", "energy_above_hull_meV_per_atom": 50, "magnetic_order": "none"}, "notes_on_the_results": {"notes": ["The plasma frequency is 7.12 eV along a, 6.03 normal to the ab plane and 6.02 along b, with a root mean square of 6.41. On their own k-mesh, these sums have 0.25 states per eV and atom at the Fermi level.", "The resistivity times λ is 10.9 × 10⁻¹⁶ Ω m² at 3° from a, 13.1 along b and 13.3 at 3° from the normal to the ab plane, with a harmonic mean of 12.3."]}, "run_times": {"this_property": ["r²SCAN single point with band energies, 7 runs (13 atoms, 240 k-points): from 16 s (bands at 320 k-points) to 62 s (bands at 2,390 k-points) on 16 vCPUs (AMD EPYC), summing to 3.1 min.", "BoltzTraP2, band interpolation and Boltzmann transport, 4 runs (13 atoms, 7 bands): from 12 s (318 irreducible k-points) to 37 s (2,390 irreducible k-points) on 4 vCPUs (AMD EPYC), summing to 79 s.", "Together these used 55 vCPU-minutes."]}}